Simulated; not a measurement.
{"formula": "Ti8TaNb2", "space_group": "C2/m", "property": "plasma frequency and Fermi velocity", "method": {"name": "r²SCAN", "program": "The DFT code and BoltzTraP2 26.3.1", "known_error": "In our tests on 28 metals, its plasma frequencies missed the measured ones by 13% in the median and were mostly too high, most of all in the magnets Fe and FeSn, at 1.7 and 2.6 times the measured."}, "notes": ["BoltzTraP2 interpolated the bands from 6653 irreducible k-points. The sums over the Fermi surface are at 300 K, without spin–orbit coupling. The plasma frequency is Drude's, unscreened. All electrons are taken to have one mean free path λ, which isn't calculated. Correlations that make electrons heavier are left out.", "These are the figures of the magnetic order that is given, and can change much with that order.", "The remaining notes are on the crystal's structure and ground state.", "r²SCAN can give a metal moments that are too large, or that the real one lacks, and can choose the wrong order."], "caution": "The crystal's structure or ground state is in some doubt; see the notes after the results.", "structure": {"cell": {"a": 13.869, "b": 4.59, "c": 6.911, "beta": 118.59}, "sites": [["Ti", "4i", 0.099, 0, 0.4586], ["Ti", "4i", 0.1761, 0, 0.9098], ["Ti", "4i", 0.3508, 0, 0.8068], ["Ti", "4i", 0.4685, 0, 0.2649], ["Ta", "2a", 0, 0, 0], ["Nb", "4i", 0.2833, 0, 0.3549]], "relaxed_in": "r²SCAN", "starting_structure": "a calculated one from the Alexandria database"}, "values": {"plasma_frequency_eV": 2.7, "rms_fermi_velocity_1e5_m_per_s": 2.05, "resistivity_times_mean_free_path_1e-16_ohm_m2": 15.1, "lowest_plasma_frequency_eV": 2.51, "highest_plasma_frequency_eV": 2.9, "resistivity_times_mean_free_path_along_best_axis_1e-16_ohm_m2": 13.7, "resistivity_times_mean_free_path_along_worst_axis_1e-16_ohm_m2": 16.3, "spin_polarisation_of_current_percent": 3}, "ground_state": {"method": "r²SCAN", "program": "dft", "energy_above_hull_meV_per_atom": 77, "magnetic_order": "ferrimagnetic", "kind_of_order_is_decided_in_this_method": false}, "notes_on_the_results": {"notes": ["The plasma frequency is 2.90 eV at 5° from the normal to the ab plane, 2.68 at 5° from a and 2.51 along b, with a root mean square of 2.70.", "The resistivity times λ is 13.7 × 10⁻¹⁶ Ω m² normal to the ab plane, 15.5 along a and 16.3 along b, with a harmonic mean of 15.1.", "The mean plasma frequency is 1.94 eV for the majority spin and 1.88 eV for the minority spin, which add in squares. In these sums the two spins have 0.65 and 0.52 states per eV and atom, with root-mean-square velocities of 1.98 and 2.14 × 10⁵ m/s. With one relaxation time, the current's spin polarisation is 3%, in favour of the majority spin.", "The remaining notes are on the crystal's structure and ground state.", "The magnetic order is undecided, since the lowest states are too close to rank with confidence."]}, "run_times": {"this_property": ["r²SCAN single point with band energies, 22 runs (11 atoms, 576 k-points, spin-polarised): from 43 s (bands at 112 k-points) to 79 s (bands at 665 k-points) on 16 vCPUs (AMD EPYC), summing to 23 min.", "BoltzTraP2, band interpolation and Boltzmann transport, 4 runs (11 atoms): from 7 s (22 bands, 112 irreducible k-points) to 27 s (23 bands, 2,240 irreducible k-points) on 4 vCPUs (AMD EPYC), summing to 53 s.", "BoltzTraP2, band interpolation and Boltzmann transport (11 atoms, 23 bands, 6,653 irreducible k-points): 3.2 min on 32 vCPUs (AMD EPYC).", "Together these used 7.9 vCPU-hours."]}}